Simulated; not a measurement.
{"formula": "Cu2MgSiSe4", "space_group": "Pmn2_1", "property": "electronic permittivity and Born charges", "method": {"name": "HSE06 perturbation theory, with the ions held, on the structure from r²SCAN", "program": "dft", "known_error": "In our tests of HSE06 on 19 crystals without moments, the electronic permittivity was typically 2% from the measured one, and at worst 35% too low."}, "notes": ["The indices and the reflectance, at normal incidence, hold well below the gap and above the vibrations, and the polarisability is by Clausius and Mossotti's relation. A single permittivity is a mean over directions, and the single index and the reflectance follow from the mean electronic permittivity. The principal indices are listed lowest first, and the birefringence is their spread.", "Tensors have x along a and y in the plane of a and b, and a Born tensor is that of the atom at its site's listed position, with a row for each direction of the field. An element's sites are numbered in the structure's order.", "The structure's stability wasn't tested in HSE06.", "The remaining notes are on the crystal's structure and ground state.", "r²SCAN puts Cu's and Ag's filled d levels too high, so such a compound's gap is typically 0.6 to 1.1 eV too narrow, and can close."], "caution": "Some of these results are doubtful; see the notes after them.", "values": {"electronic_permittivity": 6.33, "refractive_index": 2.52, "principal_refractive_indices": [2.465, 2.535, 2.545], "birefringence": 0.08, "reflectance_below_the_gap": 0.186, "electronic_polarisability_Å3_per_formula_unit": 26.8, "electronic_permittivity_tensor": [[6.08, 0, 0], [0, 6.43, 0], [0, 0, 6.48]], "born_charges_e": [{"site": "Cu", "mean": 0.84, "tensor": [[0.81, -0.05, 0.01], [-0.07, 0.85, -0.02], [-0.01, 0.03, 0.87]]}, {"site": "Mg", "mean": 2.1, "tensor": [[2.25, 0, 0], [0, 1.88, 0.15], [0, -0.26, 2.17]]}, {"site": "Si", "mean": 2.55, "tensor": [[2.42, 0, 0], [0, 2.55, 0.04], [0, -0.22, 2.68]]}, {"site": "Se1", "mean": -1.64, "tensor": [[-1.08, 0, 0], [0, -2.02, -0.49], [0, -0.22, -1.83]]}, {"site": "Se2", "mean": -1.57, "tensor": [[-1.08, 0, 0], [0, -1.44, 0.03], [0, 0.35, -2.18]]}, {"site": "Se3", "mean": -1.56, "tensor": [[-2.06, -0.17, 0.12], [-0.16, -1.34, 0.14], [0.21, 0.12, -1.29]]}]}, "structure": {"cell": {"a": 7.955, "b": 6.782, "c": 6.514}, "sites": [["Cu", "4b", 0.2475, 0.1769, 0], ["Mg", "2a", 0, 0.3461, 0.4891], ["Si", "2a", 0, 0.6764, 0.9915], ["Se", "2a", 0, 0.3532, 0.887], ["Se", "2a", 0, 0.6966, 0.3441], ["Se", "4b", 0.2315, 0.8408, 0.8679]], "relaxed_in": "r²SCAN", "starting_structure": "a measured one from the Crystallography Open Database"}, "ground_state": {"method": "r²SCAN", "program": "dft", "energy_above_hull_meV_per_atom": 14, "magnetic_order": "none"}, "notes_on_the_results": {"notes": ["The field's k-mesh was a little too coarse. So the response is corrected by two thirds of the change that r²SCAN shows from that mesh to a converged one, since HSE06's electronic permittivity changed by about that share in our tests. Uncorrected, its mean is 6.23.", "Where the gap without exact exchange is narrow or closed, as it is here, HSE06's electronic permittivity can be far off."]}, "run_times": {"this_property": ["HSE06 single point (16 atoms, 36 k-points): 3.6 min on 16 vCPUs (AMD EPYC).", "HSE06 DFPT permittivity and Born charges with their ground state (16 atoms, 36 k-points): 4.1 h on 16 vCPUs (AMD EPYC).", "r²SCAN DFPT permittivity and Born charges with their ground state, 2 runs (16 atoms): 3.1 min (36 k-points) and 11 min (72 k-points, 800-point k-mesh for the field's response in a reduced basis) on 16 vCPUs.", "Together these used 71 vCPU-hours."]}}